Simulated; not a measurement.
{"formula": "Sr2CuWO6", "space_group": "I4/m", "property": "surface energy and band edges", "of": {"face": "(1 0 1)", "termination": "half a plane of Cu, with O at 0.94 Å beneath it as cut"}, "method": {"name": "r²SCAN on a slab, with HSE06 for the band edges that are marked so", "program": "dft"}, "notes": ["The cut leaves half of one plane on each side, and a face that ends in a whole plane can have very different values.", "The cut breaks 22.0 Sr–O (2.64 to 3.11 Å) and 11.0 Cu–O (1.96 to 2.35 Å) bonds per nm², for the two new faces together.", "The slab is bare and stoichiometric. A learned potential (PET-OMat) chose its cut and starting positions, from which r²SCAN relaxed it, with its middle held.", "The values leave out spin–orbit coupling.", "The remaining notes are on the crystal's structure and ground state.", "r²SCAN can choose the wrong magnetic order, or give one to a crystal that really has none."], "caution": "Some of these results are doubtful; see the notes after them.", "structure": {"cell": {"a": 5.391, "c": 8.543}, "sites": [["Sr", "4d", 0, 0.5, 0.25], ["Cu", "2a", 0, 0, 0], ["W", "2b", 0, 0, 0.5], ["O", "4e", 0, 0, 0.2753], ["O", "8h", 0.2062, 0.3, 0]], "relaxed_in": "r²SCAN", "starting_structure": "a measured one from the Crystallography Open Database", "slab": {"atoms": 120, "thickness_A": 27.4, "surface_cell": {"a": 5.72, "b": 9.53, "gamma": 93.9}}}, "values": {"surface_energy_J_per_m2": null, "ionisation_energy_eV": null, "electron_affinity_eV": null}, "ground_state": {"method": "r²SCAN", "program": "dft", "energy_above_hull_meV_per_atom": 16, "magnetic_order": "antiferromagnetic"}, "notes_on_the_results": {"notes": ["The slab, or the cell that it's set against, may not have kept the crystal's state of spins and orbitals, since the slab has under a quarter of that cell's gap. So its figures are unreliable, and none is given as a value.", "The remaining notes are on the crystal's structure and ground state.", "Learned potentials relaxed some other structures of this formula and put them higher, and DFT didn't calculate them, so one may still be lower.", "Without a U, the gap in r²SCAN of a compound with moments on an open d shell can be several times too narrow."], "on_the_method": {"known_error": "None applies, since it gives no value."}}, "run_times": {"this_property": ["The learned potential PET-OMat, first guess at the structure, which DFT may not use (20 atoms): 13 s on 4 vCPUs (AMD EPYC).", "The learned potential PET-OMat, screening and relaxations of candidate slabs, 4 runs: from 2.1 min (at most 200 atoms, 1 face) to 5.5 min (at most 96 atoms, 11 faces) on 16 vCPUs (AMD EPYC), summing to 14 min.", "r²SCAN relaxation in a fixed cell, 8 runs (spin-polarised, cell with vacuum): from 87 s (60 atoms, 6 k-points, 11 steps) to 11 min (100 atoms, 15 k-points, 6 steps) on 16 vCPUs (AMD EPYC), summing to 33 min.", "r²SCAN single point, 17 runs (spin-polarised): from 15 s (20 atoms, 48 k-points) to 6.0 min (100 atoms, 18 k-points, cell with vacuum) on 16 vCPUs (AMD EPYC), summing to 31 min.", "r²SCAN single point with band energies, 5 runs (spin-polarised): from 12 s (20 atoms, 32 k-points, bands at 1 k-point) to 8.8 min (100 atoms, 18 k-points, bands at 22 k-points, cell with vacuum) on 16 vCPUs (AMD EPYC), summing to 24 min.", "HSE06 single point with band energies (20 atoms, 32 k-points, bands at 6 k-points, spin-polarised): 81 s on 16 vCPUs (AMD EPYC).", "HSE06 single point, 2 runs (80 atoms, spin-polarised, cell with vacuum): 2.0 h (6 k-points) and 2.4 h (4 k-points) on 32 vCPUs (AMD EPYC).", "HSE06 single point (60 atoms, 6 k-points, spin-polarised, cell with vacuum): 94 min on 16 vCPUs (AMD EPYC).", "HSE06 single point, unfinished (60 atoms, 6 k-points, spin-polarised, cell with vacuum): 5.0 h on 16 vCPUs (AMD EPYC).", "Together these used 274 vCPU-hours.", "These runs were for 4 cuts of its faces together."]}}